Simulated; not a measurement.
{"formula": "Al5C3N", "space_group": "P6_3mc", "property": "core-level binding energy in X-ray photoemission", "of": {"line": "C 1s"}, "method": {"name": "HSE06 without the valence electrons' spin–orbit coupling, with a core electron taken out of one atom in a supercell of 162 atoms, and the valence electrons relaxed (ΔSCF)", "program": "dft", "known_error": "In our tests without moments, this calculation in HSE06 missed 25 measured lines of B to Ti by 0.45 eV on average, mostly on the low side."}, "notes": ["The hole leaves the supercell charged. The DFT code adds 0.19 eV for its periodic images, with the electrons' permittivity of 6.3 to 6.9 that it gives in r²SCAN.", "Counted from the valence band's top, an energy tells as much of that top as of the atom's charge, and a spectrum that is counted from the Fermi level would lie higher.", "The sites of C are numbered as the structure lists them, and a value without a site is the mean over its atoms.", "The energies are the calculation's own, with no measured line to set their scale. In the supercell, the DFT code's search for a lower state of the electrons was off. Satellites, vibrations and surfaces are left out.", "The remaining notes are on the crystal's structure and ground state.", "A real form can lie above another if it is made at high pressure or temperature. DFT can also misrank two forms, as r²SCAN puts rutile above anatase, and hcp Co above bcc.", "The gap in r²SCAN is typically 20 to 30% too narrow, by our tests."], "caution": "The crystal's structure or ground state is in some doubt; see the notes after the results.", "structure": {"cell": {"a": 3.289, "c": 21.682}, "sites": [["Al", "2a", 0, 0, 0], ["Al", "2a", 0, 0, 0.1883], ["Al", "2b", "1/3", "2/3", 0.0846], ["Al", "2b", "1/3", "2/3", 0.3028], ["Al", "2b", "1/3", "2/3", 0.8946], ["C", "2a", 0, 0, 0.0985], ["C", "2a", 0, 0, 0.3455], ["C", "2b", "1/3", "2/3", 0.9817], ["N", "2b", "1/3", "2/3", 0.218]], "relaxed_in": "r²SCAN", "starting_structure": "a measured one from the Crystallography Open Database"}, "values": {"binding_energy_from_the_valence_band_top_eV": 280.87, "binding_energy_from_the_valence_band_top_by_site_eV": {"C1": 279.98, "C2": 282.43, "C3": 280.19}, "counted_from": "the valence band's top"}, "ground_state": {"method": "r²SCAN", "program": "dft", "energy_above_hull_meV_per_atom": 55, "magnetic_order": "none"}, "notes_on_the_results": {"notes": ["The same calculation in plain r²SCAN gives a mean of 281.58 eV. Part of that difference is the core's own, and alike in all of the element's crystals.", "The remaining notes are on the crystal's structure and ground state.", "Another structure of this formula, one from the Materials Project in space group P6_3/mmc, lies 9 meV per atom below the crystal."]}, "run_times": {"this_property": ["HSE06 single point (18 atoms, 81 k-points): 10 s on 16 vCPUs (AMD EPYC).", "r²SCAN DFPT permittivity and Born charges with their ground state (18 atoms, 242 k-points, further k-points of its own for the field's response): 20 s on 16 vCPUs (AMD EPYC).", "pydefect, image-charge correction: 3 s on 4 vCPUs (AMD EPYC).", "HSE06 ΔSCF core-level binding energy from a ground state and a spin-polarised core-hole run, 3 runs (162 atoms, 9 k-points): 29 to 39 min each on 32 vCPUs (Intel Xeon), summing to 1.7 h.", "r²SCAN single point (18 atoms, 81 k-points): 13 s on 4 vCPUs (Intel Xeon).", "r²SCAN ΔSCF core-level binding energy from a ground state and a spin-polarised core-hole run, 3 runs (162 atoms, 9 k-points): 2.7 to 2.9 min each on 16 vCPUs (AMD EPYC), summing to 8.3 min.", "Together these used 57 vCPU-hours."]}}